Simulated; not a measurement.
{"step": "TiBr4* + AlH2* → AlH2Br* + TiBr3*", "face": "γ-TiAl(110)", "about": "Part of a network of reactions for the thermal atomic layer deposition of TiAl on itself. The slab was cut from the crystal at rev-vdW-DF2's lattice (a = 2.808, c = 4.064 Å), and is 8.4 Å thick, with its lowest 57% of atoms held and Al outermost. Its indices are those of the usual four-atom cell, whose a is √2 times that one. In rev-vdW-DF2 it had the lowest surface energy, by only 1 to 3%, of 8 endings of 5 low-index faces that aren't polar, each in its smallest cell, at chemical potentials midway between those of the film's equilibria with its two neighbouring solids. In rev-vdW-DF2's tests of this slab with Cl, CO and an adatom, a finer k-mesh than the energies' moved an energy of adsorption by up to 0.02 eV (1.3%), a wider cell (where the site was the same) by 0.02 eV (1.4%), and more held layers by 0.09 eV (6.0%), where the percentages are of those energies' mean size. The film is taken to be this form of the crystal, though it may grow in another, or be amorphous. The clean slab has no moment in rev-vdW-DF2, but r²SCAN+rVV10 has a magnetic state that is 5 meV an atom lower, which isn't used.", "method": "Plane-wave PAW DFT in our DFT code. rev-vdW-DF2 made the structures and vibrations, from starts that learned potentials proposed, and r²SCAN+rVV10, optB88-vdW and RPBE are single points on those structures. optB88-vdW is close kin to rev-vdW-DF2, so their agreement shows little, and RPBE has no dispersion, so it binds large fragments too weakly. A star marks what is adsorbed. Each fragment is alone in its cell on a clean face, where a film that grows is crowded and rough. Energies are electronic, with no zero-point energy unless they say so. The slab is Al48Ti36, with its lowest 48 atoms held, in a cell of 1.37 nm² by 25 Å, with a dipole correction. Its k-mesh is 2×2 shifted for structures and 3×3 for energies, which are extrapolated from a Gaussian smearing of 0.2 eV. Each energy had a search for lower electronic states. rev-vdW-DF2's also tested for a magnet, and the other methods have spin only where it found one. Wavenumbers are with the slab held still, so by the reduced mass the stretch of a bond to one of its atoms is too low, by up to about half where that atom is much the lighter. Reactants and products are each at their lowest found, and apart, from runs that aren't among those timed here. For a metal complex that any cycle doses, a whole silane, H2, O2, O3 and N2O, that is only among the forms in which it lands from the gas. Atoms count as bonded within 1.22 times the sum of their covalent radii plus 0.1 Å, and hollows of different stacking aren't told apart.", "search": "The learned potential PET-MAD began 18 scans and 40 guesses with the bonds half made, and refined the lowest, which it also tried at 24 other places. Another learned potential climbed from 32 copies of the lowest tops. DFT tried 1 of the lowest paths, and a lower one may exist. Moves between sites and conformers are taken to be faster than the step. One calculator jumped between all these structures, which is the likely cause of any warning on its trajectory's energy.", "known_errors": ["Against 15 barriers of small molecules on Ru, Rh, Ir and NiAl, derived from measurements (three are those of functionals that match molecular beams, one of them RPBE), the mean absolute error was 0.41 eV (46% of the mean size) in rev-vdW-DF2, 0.50 (55%) in r²SCAN+rVV10, 0.35 (39%) in optB88-vdW and 0.16 (18%) in RPBE. On average rev-vdW-DF2 put the 7 from the gas 0.56 eV (77%) too low, the 5 splittings on the surface 0.29 eV (31%) too low and the 3 recombinations 0.28 eV (22%) too high. In rev-vdW-DF2, 29 differences between them of over 0.2 eV (0.87 on average) were 58% off, and 86% had the right sign. So rev-vdW-DF2 missed our pass mark (0.2 eV and 25%, with differences under 50% off and 85% right in sign). RPBE met it. Trends between faces are barely tested. No measured case had a halogen, a precursor or a large ligand, or was on Mo or a silicide.", "In all 26 whole reactions that were checked against tabulated enthalpies (of metal halides, carbonyls and RuO₄), all four methods put the way from the gaseous precursor to the film too far uphill, by a mean 1.6 to 1.9 eV a molecule (47% to 57% of the mean size). Their spread doesn't show this error, and how it's shared among the steps is unknown.", "A random 162 steps were searched again on PET-MAD alone, about three times as hard and from another seed. In rev-vdW-DF2 its top was over 0.1 eV lower (about 14% of a typical barrier) in 24, and that much higher in 11. Only 10 of the lower ones were converged saddles that lead to the products, and those were at most 0.5 eV lower.", "As a test of the program alone, VASP made r²SCAN+rVV10 single points on the same structures for 1099 steps of smaller fragments without spin. Its barriers differed from our DFT code's by a mean 0.004 eV (0.6% of their mean size), and by at most 0.03."], "outcome": "The top is a saddle that was converged on DFT's forces, with a negative curvature along its mode. DFT relaxations from its two sides gave the structures before and after it. Those could stop at 0.05 eV/Å, so either may be a shelf and no true minimum.", "top_above_the_reactants_eV": {"rev-vdW-DF2": 0.27, "r²SCAN+rVV10": 0.27, "optB88-vdW": 0.28, "RPBE": 0.31, "range": "0.04 eV, 14% of their mean size (0.01 eV without RPBE)"}, "reaction_energy_eV": {"rev-vdW-DF2": -0.15, "r²SCAN+rVV10": -0.14, "optB88-vdW": -0.13, "RPBE": -0.27, "range": "0.14 eV, 81% of their mean size (0.02 eV without RPBE)", "signs": "agree"}, "rates": {"about": "By transition-state theory, at kT/h over the highest in free energy of the top and the two sides, with no tunnelling, diffusion or count of equivalent paths. Where two fragments meet, a constant is per site, and is to be multiplied by both coverages. The adsorbate's atoms vibrate harmonically on a rigid slab, with imaginary modes and those under 50 cm⁻¹ raised to that, which understates the entropy of what is loosely bound.", "°C": [200, 300, 400], "forward": {"rev-vdW-DF2_zero_point_change_to_the_top_eV": -0.01, "rev-vdW-DF2_prefactor_over_the_top_at_300_°C_per_s": "4.6e+12", "log10_rate_constant_per_s": {"rev-vdW-DF2": [9.8, 10.3, 10.7], "r²SCAN+rVV10": [9.8, 10.3, 10.7], "optB88-vdW": [9.7, 10.2, 10.6], "RPBE": [9.4, 10.0, 10.4], "range": [0.4, 0.3, 0.3], "range_without_RPBE": [0.1, 0.1, 0.1]}}, "backward": {"rev-vdW-DF2_zero_point_change_to_the_top_eV": -0.04, "rev-vdW-DF2_prefactor_over_the_top_at_300_°C_per_s": "1.4e+12", "log10_rate_constant_per_s": {"rev-vdW-DF2": [8.0, 8.8, 9.3], "r²SCAN+rVV10": [8.2, 8.9, 9.4], "optB88-vdW": [8.2, 8.9, 9.5], "RPBE": [6.3, 7.4, 8.1], "range": [1.9, 1.5, 1.4], "range_without_RPBE": [0.2, 0.1, 0.2]}}}, "in_rev-vdW-DF2": {"apart": {"TiBr4*": "Ti to 4 Al and 1 Ti; Br to 1 Al (×4)", "AlH2*": "Al to 4 Al and 1 Ti; H to 1 Al", "AlH2Br*": "Al to 4 Al and 1 Ti; H to 1 Al; H to 1 Al and 2 Ti", "TiBr3*": "Ti to 4 Al and 1 Ti; Br to 1 Al (×3)"}, "along_the_path": {"before": {"eV_against_the_top_on_the_structures_mesh": -0.23, "parting_Ti1–Br5_Å": 2.59, "forming_Br5–Al6_Å": 3.15, "bonded": "Ti to 4 Al and 1 Ti; Br to 1 Al (×4); Al to 3 Al and 1 Ti; H to 1 Al"}, "top": {"eV_against_the_top_on_the_structures_mesh": 0.0, "parting_Ti1–Br5_Å": 3.37, "forming_Br5–Al6_Å": 2.51, "bonded": "Ti to 4 Al and 1 Ti; Br to 1 Al (×4); Al to 3 Al and 1 Ti; H to 1 Al"}, "after": {"eV_against_the_top_on_the_structures_mesh": -0.21, "parting_Ti1–Br5_Å": 5.11, "forming_Br5–Al6_Å": 2.33, "bonded": "Ti to 4 Al and 1 Ti; Br to 1 Al (×3); Al to 4 Al and 1 Ti; H to 1 Al (×2)"}}, "at_the_top": {"bonds_to_the_slab_Å": {"Ti1–Ti(s)": [2.71], "Ti1–Al(s)": [2.89, 2.93, 2.96, 3.0], "Br2–Al(s)": [2.68], "Br3–Al(s)": [2.56], "Br4–Al(s)": [2.5], "Br5–Al(s)": [2.7], "Al6–Al(s)": [2.58, 2.76, 2.91], "Al6–Ti(s)": [2.74], "H8–Al(s)": [1.75]}, "own_bonds_Å": {"Ti1–Br2": 2.5, "Ti1–Br3": 2.56, "Ti1–Br4": 2.61, "Br5–Al6": 2.51, "Al6–H7": 1.63, "Al6–H8": 1.76}, "bader_charge_e": -2.03, "bader_charges_e": {"Ti1": 1.11, "Br2": -0.66, "Br3": -0.69, "Br4": -0.7, "Br5": -0.78, "Al6": 1.28, "H7": -0.72, "H8": -0.88}, "work_function_eV": {"clean": 4.29, "with_it": 4.75}, "d_band_centre_of_the_bonded_atoms_when_clean_eV": 1.13, "largest_move_of_a_slab_atom_Å": 0.18, "wavenumbers_cm-1": "55i 34 48 53 69 80 89 94 100 113 120 129 149 196 219 238 255 273 363 470 620 1191 1280 1674", "structure_Å": "Ti1 0.00 0.00 1.56; Br2 -1.16 1.97 2.57; Br3 1.65 -1.68 2.56; Br4 -1.87 -1.51 2.58; Br5 2.73 1.60 2.70; Al6 3.93 3.37 1.38; H7 5.15 4.00 2.28; H8 2.56 4.42 1.73; Ti(s) 0.02 0.08 -1.15; Al(s) 2.15 -1.32 0.08; Al(s) -2.13 -1.31 0.10; Al(s) 2.14 1.49 0.07; Al(s) -2.07 1.51 0.09; Ti(s) 4.07 2.91 -1.31; Al(s) 1.92 4.37 0.10; Al(s) 6.16 4.30 0.05"}}, "doubts": ["Some of these results are doubtful; see the notes after them."], "notes_on_the_results": {"doubts": ["AlH2Br* is 0.13 eV higher in rev-vdW-DF2 in the lowest pose found with no bond past the usual limit.", "TiBr3* has a moment, but r²SCAN+rVV10 would make the whole slab a magnet. So that method ran without spin, and its energy includes rev-vdW-DF2's change with spin, of -0.00 eV.", "TiBr3* has a moment in RPBE that differs from rev-vdW-DF2's by over 2 μB, so that energy may include the slab's own magnetism."]}, "run_times": ["a search for a fragment's poses with the learned potential PET-MAD (89 atoms): 1,091 s on 16 vCPUs (AMD EPYC).", "a search for a step's saddles with the learned potential PET-MAD (92 atoms): 1,761 s on 16 vCPUs (Intel Xeon).", "rev-vdW-DF2 search for a saddle and its ends in our DFT code, with the learned potential PET-MAD choosing the steps (92 atoms): 315 s on 16 vCPUs (AMD EPYC).", "rev-vdW-DF2 relaxation of a slab in our DFT code (84 atoms): 24 s on 16 vCPUs (AMD EPYC).", "rev-vdW-DF2 single point on a slab in our DFT code, with a search for lower electronic states, 3 runs (84 to 92 atoms): 22 to 571 s each on 16 vCPUs (AMD EPYC, Intel Xeon).", "r²SCAN+rVV10 single point on a slab in our DFT code, with a search for lower electronic states, 2 runs (84 to 92 atoms): 85 to 202 s each on 16 vCPUs (AMD EPYC, Intel Xeon).", "optB88-vdW single point on a slab in our DFT code, with a search for lower electronic states, 2 runs (84 to 92 atoms): 35 to 79 s each on 16 vCPUs (AMD EPYC).", "RPBE single point on a slab in our DFT code, with a search for lower electronic states, 2 runs (84 to 92 atoms): 26 to 86 s each on 16 vCPUs (AMD EPYC, Intel Xeon).", "searches for saddles and their ends with a learned potential, and not DFT (92 atoms): 22 s on one shared H100.", "rev-vdW-DF2 force constants of an adsorbate by finite differences in our DFT code, 2 runs (92 atoms): 321 to 357 s each on 16 vCPUs (AMD EPYC)."]}